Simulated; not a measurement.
{"molecule": "MgCp(SMe)", "what": "The cross section and rate for the ionisation of (cyclopentadienyl)(methanethiolato)magnesium by electrons, with its polarisability, in the gas", "formula": "C6H8MgS", "ligands": {"Cp": "cyclopentadienyl", "SMe": "methanethiolato"}, "about": "Each species is calculated as one molecule in vacuum, in its lowest form found. Molecules are chosen to fill series, and some have never been made.", "series": ["The ions of Mg(SMe)X, in the gas", "The ions of MgCpX, in the gas", "The ions of MgCp₂₋ₙ(SMe)ₙ, in the gas"], "method": {"structure": "The lowest form found of the neutral, a singlet, from starts that the learned potential OrbMol-v2 proposed. It was relaxed in ωB97X-D3(BJ), in PySCF.", "cross_section": "The binary-encounter-Bethe (BEB) model of Kim and Rudd (Phys. Rev. A 50, 3954), a formula with no fitted constant, on the binding and kinetic energies of Hartree–Fock orbitals from PySCF 2.15.1. Those are in def2-TZVP. The level with the largest share (92%) of the orbital that ωB97X-D3(BJ)'s ion lacks is moved to ωB97M-V's vertical ionisation energy, as is any that lies above that, and the others keep Hartree–Fock's energies, which are often too deep. The rates depend strongly on those levels, so they're rougher than the peak. It's the total over all the ions that a collision gives, but leaves out excitation followed by autoionisation. Orbitals of like energies are listed together. Atoms beyond Ne have that basis uncontracted, and SBKJC core potentials, after Huo and Kim (Chem. Phys. Lett. 319, 576). Ionisation from those cores is left out.", "on_G₀W₀'s_levels": "The same sum, on ωB97X-D3(BJ)'s orbitals in that basis, with their binding energies from PySCF's G₀W₀ (density-fitted, by analytic continuation), and with no level moved. Each estimates a band of the photoelectron spectrum, without spin–orbit coupling, though beyond about 20 eV a real band often breaks up into satellites. Levels that DFT puts deeper than 40 eV only keep DFT's energies, and are marked so. A level's make-up is Löwdin's, in the free atoms' orbitals.", "dipole_and_polarisability": "ωB97M-V without its VV10 term, in PySCF, with all electrons in x2c-TZVPPall and diffuse functions. The polarisability is the electronic part alone, from the dipole in small static fields."}, "checks_against_measurements": ["On 13 measured peak cross sections of main-group molecules (etchants, CO2 and halides of Si, Ga, Ge and Sn), BEB on Hartree–Fock's levels is off by a mean of 1.54 Å² (20.6%), and it misses the limits that were set beforehand (20% in values, 50% in their differences, and 85% of those with the right sign). Its mean signed error is -9.8%, and its largest is 3.71 Å². Its differences between related molecules are 38% off, and 10 of the 11 that are clearly not zero have the right sign. On those 13, BEB on G₀W₀'s levels is off by 22.7%, and misses the limits too. On 7 more (alcohols, oxides of nitrogen and C2H2), which are too few to judge, the two are off by 12.5% and 20.6%, or 16.1% and 19.5% with a rough value for SiMe4.", "The rates, and the cross sections away from the peak, aren't checked.", "On 240 measured photoelectron bands up to 20 eV, of 50 small closed-shell molecules with no metal (matched in order), G₀W₀ is off by a mean of 0.24 eV (1.6%) and at most 1.0 eV, which passes the limit of 3% that was set beforehand. On 58 measured first bands of closed shells, many with heavy atoms, G₀W₀ is off by a mean of 0.15 eV (1.3%) and at most 0.5 eV, which passes the limit of 3% that was set beforehand. Radicals' aren't checked.", "On 16 measured polarisabilities (of hydrides, halides, three metallocenes and OsO4), ωB97M-V is off by a mean of 0.31 Å³ (3.6%), which passes the limit of 6% that was set beforehand, as do its trends. It had no case like this one, so this counts as unchecked."], "vertical_ionisation_energy_eV": {"ωB97M-V": 8.29, "PBE0-D3(BJ)": 8.05, "r²SCAN-D4": 7.89, "B2GP-PLYP-D3(BJ)": 8.22, "CCSD(T)": 8.34}, "Hartree–Fock_orbitals_[binding_eV,kinetic_eV,electrons]": [[8.6, 20.2, 2, "moved to the ionisation energy"], [9.2, 26.5, 4], [9.7, 18.9, 2], [12.5, 24.1, 2], [14.6, 36.6, 4], [15.3, 24.2, 4], [15.3, 34.1, 4], [15.5, 23.6, 2], [19.5, 25.8, 2], [20.4, 35.5, 4], [21.9, 20.7, 2], [26.4, 41.0, 4], [27.0, 25.2, 2], [32.2, 37.4, 2], [306.0, 435.9, 12]], "BEB_cross_section_Å²": {"10 eV": 0.805, "12 eV": 2.44, "15 eV": 4.77, "20 eV": 9.14, "30 eV": 15.2, "50 eV": 19.6, "70 eV": 20.2, "100 eV": 19.2, "200 eV": 14.7, "500 eV": 8.44, "1000 eV": 5.06}, "its_peak": {"eV": 66, "Å²": 20.2}, "BEB_rate_coefficient_for_Maxwellian_electrons_m³_per_s": {"kT = 2 eV": {"value": 1.1e-15, "with_the_methods'_highest_and_lowest_ionisation_energies": [1.1e-15, 1.3e-15]}, "kT = 3 eV": {"value": 7.1e-15, "with_the_methods'_highest_and_lowest_ionisation_energies": [7e-15, 7.7e-15]}, "kT = 5 eV": {"value": 3.7e-14, "with_the_methods'_highest_and_lowest_ionisation_energies": [3.7e-14, 3.9e-14]}, "kT = 10 eV": {"value": 1.6e-13, "with_the_methods'_highest_and_lowest_ionisation_energies": [1.6e-13, 1.7e-13]}}, "on_G₀W₀'s_levels": {"G₀W₀_levels_[binding_eV,kinetic_eV,electrons,make-up]": [[8.4, 19.7, 2, "89% S 3p"], [9.2, 28.0, 4, "88% C 2p"], [9.3, 21.0, 2, "68% S 3p"], [12.0, 24.5, 2, "49% S 3p, 33% C 2p"], [13.4, 37.1, 4, "78% C 2p"], [14.0, 35.1, 4, "70% C 2p, 27% H 1s"], [14.2, 24.0, 4, "74% C 2p"], [14.5, 25.2, 2, "57% C 2p, 34% H 1s"], [17.8, 26.2, 2, "57% C 2p, 30% H 1s"], [18.2, 36.4, 4, "48% C 2p, 25% C 2s"], [19.2, 21.9, 2, "47% S 3s"], [22.7, 41.7, 4, "56% C 2s, 30% C 2p"], [23.4, 25.2, 2, "39% C 2s, 29% S 3s"], [27.2, 37.9, 2, "64% C 2s, 25% C 2p"], [279.9, 435.5, 12, "99% C 1s", "DFT's"]], "BEB_cross_section_Å²": {"10 eV": 0.825, "12 eV": 2.45, "15 eV": 5.22, "20 eV": 10.2, "30 eV": 16.9, "50 eV": 21.6, "70 eV": 22.1, "100 eV": 21.0, "200 eV": 16.0, "500 eV": 9.12, "1000 eV": 5.46}, "its_peak": {"eV": 65, "Å²": 22.2}, "BEB_rate_coefficient_for_Maxwellian_electrons_m³_per_s": {"kT = 2 eV": 1.2e-15, "kT = 3 eV": 7.5e-15, "kT = 5 eV": 4e-14, "kT = 10 eV": 1.8e-13}, "agreement": "Its first level, at 8.43 eV, is 2% above ωB97M-V's vertical ionisation energy. Its peak is 10% above that on Hartree–Fock's levels, and its rate at kT = 3 eV is 6% above theirs."}, "in_ωB97M-V": {"dipole_moment_D": 2.37, "mean_polarisability_Å³": 16.3}, "atoms_in_ωB97X-D3(BJ)_Å": "Mg 0.000 0.000 0.000; C -0.096 0.976 -2.081; C -1.352 0.356 -1.828; C -1.135 -1.045 -1.711; C 0.255 -1.291 -1.891; C 0.897 -0.042 -2.121; H 0.072 2.042 -2.245; H -2.316 0.863 -1.762; H -1.904 -1.800 -1.539; H 0.739 -2.269 -1.884; H 1.960 0.106 -2.316; C 0.740 -1.553 2.663; S 0.346 0.181 2.247; H 0.931 -1.605 3.744; H -0.096 -2.232 2.437; H 1.643 -1.907 2.145", "run_times": ["ωB97X-D3(BJ) relaxations of a neutral species, with its vibrations, and its single points in four functionals and with spin–orbit coupling, and its ions at that structure, its Hartree–Fock orbitals and its dipole in small fields, in PySCF (16 atoms): 522 s on 8 vCPUs (Intel Xeon).", "ωB97X-D3(BJ) single points of a neutral and its cation, with the neutral's Hartree–Fock orbitals and G0W0 levels, in PySCF (16 atoms): 114 s on 8 vCPUs (AMD EPYC)."]}